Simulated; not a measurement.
{"formula": "Sc2Pd2Al", "space_group": "C2/c", "property": "plasma frequency and Fermi velocity", "method": {"name": "r²SCAN", "program": "The DFT code and BoltzTraP2 26.3.1", "known_error": "In our tests on 28 metals, its plasma frequencies missed the measured ones by 13% in the median and were mostly too high, most of all in the magnets Fe and FeSn, at 1.7 and 2.6 times the measured."}, "notes": ["BoltzTraP2 interpolated the bands from 2570 irreducible k-points. The sums over the Fermi surface are at 300 K, without spin–orbit coupling. The plasma frequency is Drude's, unscreened. All electrons are taken to have one mean free path λ, which isn't calculated. Correlations that make electrons heavier are left out."], "values": {"plasma_frequency_eV": 3.2, "rms_fermi_velocity_1e5_m_per_s": 3.51, "resistivity_times_mean_free_path_1e-16_ohm_m2": 18.0, "lowest_plasma_frequency_eV": 2.38, "highest_plasma_frequency_eV": 3.89, "resistivity_times_mean_free_path_along_best_axis_1e-16_ohm_m2": 12.5, "resistivity_times_mean_free_path_along_worst_axis_1e-16_ohm_m2": 29.4}, "structure": {"cell": {"a": 9.59, "b": 5.191, "c": 7.584, "beta": 105.41}, "sites": [["Sc", "8f", 0.1523, 0.156, 0.1498], ["Pd", "8f", 0.1278, 0.3622, 0.4983], ["Al", "4e", 0, 0.6829, 0.25]], "relaxed_in": "r²SCAN", "starting_structure": "a calculated one from the Alexandria database"}, "ground_state": {"method": "r²SCAN", "program": "dft", "energy_above_hull_meV_per_atom": 55, "magnetic_order": "none"}, "notes_on_the_results": {"notes": ["The plasma frequency is 3.89 eV at 3° from the normal to the ab plane, 3.14 along b and 2.38 at 3° from a, with a root mean square of 3.20. On their own k-mesh, these sums have 0.58 states per eV and atom at the Fermi level.", "The resistivity times λ is 12.5 × 10⁻¹⁶ Ω m² at 5° from the normal to the ab plane, 19.1 along b and 29.4 at 5° from a, with a harmonic mean of 18.0."]}, "run_times": {"this_property": ["r²SCAN single point with band energies, 8 runs (10 atoms, 240 k-points): from 10 s (bands at 115 k-points) to 89 s (bands at 1,285 k-points) on 16 vCPUs, summing to 4.0 min.", "BoltzTraP2, band interpolation and Boltzmann transport, 4 runs (10 atoms, 7 bands): from 4 s (115 irreducible k-points) to 39 s (2,570 irreducible k-points) on 4 vCPUs (AMD EPYC), summing to 53 s.", "Together these used 67 vCPU-minutes."]}}